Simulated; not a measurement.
{"material": "amorphous Si₇₅N₂₅ at 2.651 g/cm³", "family": "covalent amorphous films", "design": {"base": "Si", "second": "N", "second_percent": 25, "third": null, "third_percent": 0, "fourth": null, "fourth_percent": 0, "packing": 104}, "nominal_atomic_percent": {"N": 25.0, "Si": 75.0}, "method": "Learned potentials (NEPs) cooled 6 melts of about 100 atoms (starting temperature 2700 to 3200 K) at 4.8 to 23 K/ps, at the design's density. Of several coolings of each, the amorphous one of lowest energy was annealed by the learned potential PET-MAD. The amorphous ones were 6 from NEP89. r²SCAN+rVV10 then relaxed each glass's atoms at 0 K. Springs hindered gas molecules from forming while it was hot, and where there is Si they also hinder any O from bonding to C or H. The density is an input. So fast a quench leaves far more dangling bonds than a real film has, and the composition may really crystallise or unmix. VASP then calculated the cells in r²SCAN+rVV10 at one k-point, without spin. A cell counts as relaxed if no force is over 0.15 eV/Å. A learned potential proposes how the ions follow a strain or a field, and directions in which it slides are pinned. That can leave one cell's modulus a fifth too high. The moduli are Voigt's averages, an upper bound. Neighbours are counted within 0.4 Å of the sum of their covalent radii but not across four-membered rings, and their means are over the atoms other than hydrogen. The mean bond length averages each kind of bond's median, and leaves out bonds to hydrogen. The formation energy is from the elements' crystals and molecules, whose runs had their own cutoff and k-meshes, with no correction. The electrons' responses are plain r²SCAN's. The spectrum is of independent electrons on a finer mesh, with the empty bands raised by HSE06's shift. The index is at 633 nm, from ε∞ in a finite field, with that spectrum's dispersion. A defect's absorption can pull a cell's index below √ε∞.", "check_against_measurements": {"summary": "Against measurements on deposited films, at their measured densities, this method's mean error, and its root-mean-square error in a change, were: Young's modulus 15% high and 31% (9 cases, and 4 with no value); index 31% high and 76% (10 cases, and 7 with no value); dielectric constant κ 4% low and 23% (13 cases, and 1 with no value). Over amorphous materials of all sorts, they were 1% high and 2% for 50 bond lengths, and 1% high and 13% for 53 coordination numbers. The index did no better than predicting no change. No formation energy or thermal conductivity was compared.", "properties": {"Young's modulus": {"bar": "missed, with an error in a change of 31%, against a bar of 22% and 143% for predicting no change", "least_change_taken_as_resolved": "37%"}, "dielectric constant κ": {"bar": "missed, with an error in a change of 23%, against a bar of 15% and 40% for predicting no change", "least_change_taken_as_resolved": "27%"}, "mean bond length": {"bar": "missed, with an error in a change of 2.7% among films, against a bar of 2% and 22% for predicting no change", "least_change_taken_as_resolved": "4%"}, "mean coordination number": {"bar": "missed, with an error in a change of 13% (15% among films), against a bar of 10% and 69% for predicting no change", "least_change_taken_as_resolved": "17%"}}, "failed": {"refractive index": "an error in a change of 76%, against a bar of 3.5% and 18% for predicting no change"}}, "density_g_per_cm3": {"mean": 2.651, "standard_error": 0.0, "cells": 6}, "youngs_modulus_gpa": {"mean": 151.936, "standard_error": 4.046, "cells": 6}, "refractive_index": {"mean": 3.815, "standard_error": 0.002, "cells": 2}, "static_dielectric_constant": {"mean": 16.231, "standard_error": 0.095, "cells": 2}, "mean_coordination": {"mean": 3.747, "standard_error": 0.01, "cells": 6}, "mean_bond_length_angstrom": {"mean": 2.107, "standard_error": 0.001, "cells": 6}, "formation_energy_ev_per_atom": {"mean": -0.251, "standard_error": 0.005, "cells": 6}, "pressure_gpa": {"mean": 2.337, "standard_error": 0.454, "cells": 6}, "reuss_lower_bound_on_youngs_modulus_gpa": 148.158, "neighbours": {"N": {"Si": {"number": 3.0, "median_distance_angstrom": 1.746}}, "Si": {"N": {"number": 1.0, "median_distance_angstrom": 1.746}, "Si": {"number": 2.996, "median_distance_angstrom": 2.348}}}, "notes_on_the_results": {"remarks": ["Cell 2 gave no response to a field. Its Born charges missed their sum rule by over 0.1 e an atom, as a stalled run's can, and it is left out.", "Cell 4 gave no response to a field. Its ε∞ was very uneven or far too large, as a level in the gap can make it, and is left out.", "HSE06's highest filled and lowest empty levels at Γ, which may be a defect's, lie 1.04, 0.77, 0.67, 0.57 eV apart in the cells. It puts the six levels on each side of the gap 0.39 eV further apart, on average, than r²SCAN does.", "The cells' own indices are 3.822, 3.818.", "These cells' mean spectrum absorbs at the index's wavelength (α is about 200,000 cm⁻¹), so that figure is the real part."]}, "run_times": ["melt and quenches on learned NEPs in LAMMPS, and an anneal on PET-MAD-S 1.6, 6 runs (97 to 103 atoms): 4,538 to 6,012 s each on 4 vCPUs (AMD EPYC).", "r²SCAN+rVV10 relaxation in VASP, 6 runs (97 to 103 atoms): 346 to 953 s each on 16 vCPUs (AMD EPYC, Intel Xeon).", "r²SCAN response to a field in VASP, 4 runs (97 to 103 atoms): 782 to 5,104 s each on 16 vCPUs (AMD EPYC).", "r²SCAN+rVV10 force constants in VASP, 3 runs (97 to 103 atoms): 390 to 863 s each on 16 vCPUs (AMD EPYC, Intel Xeon).", "r²SCAN+rVV10 elastic constants in VASP, 6 runs (97 to 103 atoms): 668 to 1,788 s each on 16 vCPUs (AMD EPYC).", "HSE06 levels in VASP, 4 runs (97 to 103 atoms): 106 to 166 s each on 16 vCPUs (AMD EPYC).", "r²SCAN optical spectrum in VASP, 4 runs (97 to 103 atoms): 375 to 860 s each on 16 vCPUs (AMD EPYC).", "a step, with no result: 10,118 s on 16 vCPUs (AMD EPYC)."]}